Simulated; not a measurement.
{"formula": "BaU2O7", "space_group": "I4_1/amd", "property": "large polarons", "method": {"name": "r²SCAN, by Fröhlich's model and Feynman's solution of it, from the band masses, the Born charges and the vibrations at Γ", "program": "dft", "known_error": "In our tests on six simple semiconductors and halides, the electrons' coupling lay within 20% of the value that follows from measurements in five (listed by Devreese, arXiv:cond-mat/0004497) and was half of it in CuCl (whose measured phonon we took from memory), and holes, edges of d or f bands and compounds of Pb, Bi or Po weren't tested."}, "notes": ["Spin–orbit coupling is left out. Where an edge is made of the levels of U, other than s levels, it can change that carrier's mass severalfold, and the other values change with the mass.", "Masses are in electron masses, at the polar phonons' energy from each band edge, and α is the Fröhlich coupling. The model leaves out short-range forces, which can trap a carrier whatever its α.", "Here k is in the reciprocal vectors of the cell that is given.", "The remaining notes are on the crystal's structure and ground state.", "Where empty 5f levels set the gap, that in r²SCAN can be far narrower than a hybrid functional's, and we haven't tested it against measurement.", "With spin–orbit coupling a gap in r²SCAN is usually too narrow, so it needn't be nearer the real one than the gap without."], "values": {"electron_frohlich_coupling": null, "electron_polaron_binding_meV": null, "electron_polaron_mass_m_e": null, "hole_frohlich_coupling": 8.24, "hole_polaron_binding_meV": null, "hole_polaron_mass_m_e": null, "mean_longitudinal_polar_phonon_meV": 46}, "structure": {"origin_choice": 2, "cell": {"a": 7.16, "c": 11.995}, "sites": [["Ba", "4a", 0, 0.75, 0.125], ["U", "8d", 0, 0, 0.5], ["O", "4b", 0, 0.25, 0.375], ["O", "8e", 0, 0.25, 0.1539], ["O", "16f", 0.2383, 0, 0]], "relaxed_in": "r²SCAN", "starting_structure": "a calculated one from the Materials Project"}, "ground_state": {"method": "r²SCAN", "program": "dft", "energy_above_hull_meV_per_atom": 0, "magnetic_order": "none"}, "notes_on_the_results": {"notes": ["ε∞ is 4.29 and ε₀ is 17.6, and 1/ε∞ − 1/ε₀, as a mean over directions, is 0.177. The longitudinal polar modes that screen most lie between 10 and 100 meV. One mean stands for them only roughly.", "Electrons, at Γ: the conductivity mass is 11, and α uses ⟨√m⟩² = 10, over 3 bands. Summed over the polar modes, α is 10.80, and with a mean phonon of 45 meV the length √(ħ/2mω) is 2.9 Å. The polaron is bound by 684 meV, and its mass is 3300. With the band's anisotropy, the coupling is taken to add to the polaron's mass as α = 12.24 would in a round band. The bands' mixing, which is left out, would make the polaron heavier. By direction and band, the masses run from about 3.0 to 37 or more, so one mass stands for them only roughly. The polaron's binding and mass are unsure, since so strongly coupled a carrier may well trap itself and hop, which a large polaron's model doesn't describe. None of these numbers for the electrons counts as a value, since in r²SCAN another valley at the zone-boundary point k = (0, 0, 1), or a flat stretch of the band, lies within 0.05 eV of their edge, and the model leaves that out.", "Holes, at the zone-boundary point k = (0, 0, 1): the conductivity mass is 5.2, and α uses ⟨√m⟩² = 5.8, over 2 bands. Summed over the polar modes, α is 8.24, and with a mean phonon of 45 meV the length √(ħ/2mω) is 3.8 Å. The polaron is bound by 452 meV, and its mass is 350. With the band's anisotropy, the coupling is taken to add to the polaron's mass as α = 9.10 would in a round band. The bands' mixing, which is left out, would make the polaron heavier. By direction and band, the masses run from about 3.4 to 22 or more, so one mass stands for them only roughly. The polaron's binding and mass count as no value, since so strongly coupled a carrier may well trap itself and hop, which a large polaron's model doesn't describe."]}, "run_times": {"this_property": ["r²SCAN DFPT Γ-point phonons, permittivity and Born charges with their ground state (20 atoms, 75 k-points, 144-point k-mesh for the field's response in a reduced basis): 13 min on 16 vCPUs (AMD EPYC).", "r²SCAN single point with band energies, 2 runs (20 atoms, 32 k-points, bands at 49 k-points): 10 s each on 16 vCPUs (AMD EPYC).", "r²SCAN single point with band energies, 3 runs (20 atoms, 32 k-points): from 10 s (bands at 3 k-points) to 11 s (bands at 5 k-points) on 4 vCPUs (AMD EPYC), summing to 32 s.", "Together these used 3.7 vCPU-hours."]}}